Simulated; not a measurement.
{"series": "Loss of OtBu from MH3(OtBu) as a radical, in the gas", "what_changes": "the central atom, M", "about": "These values are gathered from the members' own records, and the series may have further members that aren't given here. A pair of members is compared in the methods that have both. The methods disagree on it if two put it in opposite orders, each by more than any stated margin, and it's otherwise too close to tell if one is within that margin. Signs are counted likewise. A percentage is null where the mean size is within the margin. Agreement between methods doesn't show that they're right.", "quantities": [{"quantity": "the reaction's enthalpy at 298 K, in kJ/mol", "methods_and_checks": ["Single points, in Gaussian bases, on PBE0-D3(BJ) structures, with shared vibrational and spin–orbit terms. CCSD(T) is in a triple-zeta basis, with MP2's correction to quadruple zeta. A member may never have been made. The check that follows covers only the members that are marked as within it. On 36 measured main-group bond enthalpies (nearly all to H, halogens or alkyls, and none of them to Ga or In), ωB97M-V is off by a mean of 10 kJ/mol (3.1%), and passes the marks that were set beforehand."], "members": [{"member": "SiH3(OtBu)", "ωB97M-V": 464.3, "PBE0-D3(BJ)": 436.1, "r²SCAN-D4": 429.2, "ωB97M(2)": 466.6, "CCSD(T)": 466.5}, {"member": "GeH3(OtBu)", "ωB97M-V": 359.2, "PBE0-D3(BJ)": 345.6, "r²SCAN-D4": 338.3, "ωB97M(2)": 370.9, "CCSD(T)": 371.8}, {"member": "SnH3(OtBu)", "ωB97M-V": 324.0, "PBE0-D3(BJ)": 308.8, "r²SCAN-D4": 303.3, "ωB97M(2)": 333.5, "CCSD(T)": 334.7}], "agreement": {"margin": 4.0, "all methods": {"on_each_member's_sign": {"agree": 3, "disagree": 0}, "on_each_pair's_order": {"agree": 3, "disagree": 0}}, "PBE0-D3(BJ) against ωB97M-V": {"on_each_member's_sign": {"agree": 3, "disagree": 0}, "on_each_pair's_order": {"agree": 3, "disagree": 0}, "mean_difference": -19.0, "mean_absolute_difference_as_percent_of_the_mean_size": 5.0, "mean_absolute_difference_in_changes_between_members_as_percent_of_their_mean_size": 10.4}, "r²SCAN-D4 against ωB97M-V": {"on_each_member's_sign": {"agree": 3, "disagree": 0}, "on_each_pair's_order": {"agree": 3, "disagree": 0}, "mean_difference": -25.6, "mean_absolute_difference_as_percent_of_the_mean_size": 6.7, "mean_absolute_difference_in_changes_between_members_as_percent_of_their_mean_size": 10.3}, "ωB97M(2) against ωB97M-V": {"on_each_member's_sign": {"agree": 3, "disagree": 0}, "on_each_pair's_order": {"agree": 3, "disagree": 0}, "mean_difference": 7.83, "mean_absolute_difference_as_percent_of_the_mean_size": 2.0, "mean_absolute_difference_in_changes_between_members_as_percent_of_their_mean_size": 6.7}, "CCSD(T) against ωB97M-V": {"on_each_member's_sign": {"agree": 3, "disagree": 0}, "on_each_pair's_order": {"agree": 3, "disagree": 0}, "mean_difference": 8.5, "mean_absolute_difference_as_percent_of_the_mean_size": 2.2, "mean_absolute_difference_in_changes_between_members_as_percent_of_their_mean_size": 7.4}}}, {"quantity": "the length of the bond that breaks, in Å", "methods_and_checks": ["Relaxed in PBE0-D3(BJ), in the DFT code. On 33 measured gas-phase bond lengths, PBE0-D3(BJ) is off by a mean of 0.009 Å (0.5%), and passes the marks that were set beforehand."], "members": [{"member": "SiH3(OtBu)", "PBE0-D3(BJ)": 1.638}, {"member": "GeH3(OtBu)", "PBE0-D3(BJ)": 1.775}, {"member": "SnH3(OtBu)", "PBE0-D3(BJ)": 1.969}]}]}